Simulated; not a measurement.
{"material": "amorphous Fe₇₁W₁₅B₁₄", "nominal_atomic_percent": {"B": 14.0, "Fe": 71.0, "W": 15.0}, "how_its_cells_were_made": "The learned potential PET-OMat-S 1.0 cooled 4 melts of about 100 atoms (starting temperature 3400 to 4000 K) at 94 to 110 K/ps, with its pressure corrected to DFT's, to 45% of their starting temperature, and then to 300 K in a few ps. VASP, in r²SCAN at one k-point, with collinear spin from a ferromagnetic start, then relaxed each glass's atoms and volume at 0 K. So fast a quench leaves more disorder than a real glass has, and the composition may really crystallise or unmix.", "cell": "Number 3 of 4. One cell's values scatter about the glass's.", "atoms_in_the_cell": {"B": 14, "Fe": 71, "W": 15}, "structure": {"method": "A learned potential's quench, relaxed in r²SCAN by VASP.", "cubic_cell_side_angstrom": 10.505, "positions_angstrom": {"B": [[1.69, 7.89, 7.42], [8.59, 0.49, 1.74], [7.41, 2.58, 9.31], [7.5, 4.89, 0.76], [0.65, 9.12, 3.85], [8.85, 9.55, 8.7], [0.66, 0.45, 0.06], [1.8, 4.77, 8.85], [6.36, 8.72, 4.86], [8.06, 4.71, 5.16], [4.03, 8.95, 2.33], [6.78, 7.11, 8.11], [4.92, 10.24, 8.47], [0.52, 7.25, 4.12]], "Fe": [[1.12, 4.58, 0.33], [6.74, 9.26, 9.25], [7.93, 2.52, 5.71], [0.9, 6.67, 8.94], [7.57, 2.55, 1.03], [3.03, 9.61, 7.25], [10.16, 7.92, 2.3], [8.33, 6.37, 6.66], [9.43, 8.49, 5.06], [4.14, 0.52, 1.44], [4.79, 7.92, 8.49], [0.32, 6.44, 6.41], [0.05, 8.84, 10.14], [6.51, 6.71, 10.21], [1.03, 1.28, 3.68], [6.64, 0.25, 1.18], [9.42, 5.96, 4.26], [5.54, 2.23, 4.91], [1.5, 7.02, 0.72], [4.02, 6.13, 5.0], [1.39, 4.01, 6.95], [9.1, 0.2, 6.79], [2.53, 10.05, 3.32], [9.45, 0.55, 4.29], [2.13, 2.84, 4.97], [4.54, 9.42, 10.36], [1.61, 3.56, 2.65], [2.36, 7.62, 3.02], [8.78, 0.79, 9.94], [7.67, 5.0, 8.71], [10.15, 4.84, 8.53], [2.19, 9.39, 1.03], [3.43, 0.61, 5.32], [0.48, 5.72, 2.51], [7.0, 0.78, 7.84], [0.04, 1.99, 6.17], [5.37, 5.47, 7.98], [8.38, 8.84, 0.53], [6.03, 8.45, 1.36], [5.43, 5.38, 1.52], [5.21, 7.19, 3.23], [5.64, 7.31, 6.3], [2.43, 8.43, 9.29], [9.21, 4.35, 1.93], [0.93, 10.27, 5.71], [7.58, 1.6, 3.29], [9.06, 3.63, 10.15], [4.02, 8.64, 4.81], [5.39, 9.79, 6.48], [7.2, 6.82, 4.6], [10.23, 8.51, 7.39], [1.86, 8.07, 5.43], [3.58, 5.7, 9.94], [6.23, 3.17, 7.62], [4.58, 1.43, 7.28], [2.24, 1.67, 7.12], [7.64, 8.73, 6.89], [10.49, 10.17, 1.94], [5.9, 4.04, 10.09], [3.01, 5.49, 2.06], [9.6, 4.29, 6.38], [8.67, 7.47, 8.82], [6.1, 4.76, 5.69], [5.54, 2.42, 2.18], [3.89, 7.43, 0.93], [3.48, 1.89, 3.28], [9.03, 2.51, 8.01], [7.3, 0.16, 5.31], [4.31, 4.17, 3.61], [3.95, 3.79, 6.16], [1.94, 1.38, 1.38]], "W": [[3.59, 3.43, 8.7], [5.49, 1.51, 9.87], [2.93, 0.72, 9.49], [0.85, 2.51, 9.43], [3.6, 3.19, 0.82], [9.45, 6.24, 0.19], [9.86, 3.38, 4.07], [7.78, 6.69, 2.14], [1.74, 5.33, 4.69], [0.53, 0.16, 8.36], [7.12, 4.26, 3.26], [5.38, 10.38, 3.53], [7.84, 9.29, 3.14], [10.11, 2.14, 1.5], [2.96, 6.11, 7.3]]}}, "density": {"method": "The volume that VASP's r²SCAN gave after the learned potential's quench.", "known_error": "Against 31 measured amorphous metals it was 3% high on average, and its root-mean-square error in a change was 9%.", "g_per_cm3": 9.85}}